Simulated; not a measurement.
{"formula": "Zn2TeSe", "space_group": "P-4m2", "property": "barrier to an ion's migration", "of": {"ion": "Zn", "charge": 2, "mechanism": "interstitial", "path": "the easiest"}, "method": {"name": "r²SCAN+rVV10 in a supercell, on paths from nudged elastic bands in the learned potential PET-MAD", "program": "The DFT code, with UPET 0.3.1 and ASE 3.30 for the paths", "known_error": "For insulators' own interstitials we have compared only four barriers with measurements, and plain r²SCAN was 0.2 to 0.4 eV too low for F in three fluorites, and 0.06 for Ag in AgBr."}, "notes": ["The barrier is the least energy, above the lowest form of one isolated interstitial, at which the hops that were found join into an endless path. The energy to make the interstitial, its binding to other defects, and zero-point motion are left out.", "The supercell has 64 atoms and repeats every 11.7 Å, with the crystal's lattice held. The interstitial is made by adding Zn²⁺, against a uniform background charge, so no polaron goes with it.", "The potential's own values and the hops' lengths come from structures that the learned potential PET-MAD relaxed and DFT didn't. The potential was trained on r²SCAN, and has no notion of charge.", "Fixed settings of the search for hops, unless a run says otherwise: BFGS relaxes the defect's forms to 0.015 eV/Å or for 150 steps, whichever comes first. A band starts with 5 to 9 images between its ends, and has springs of 1 eV/Å² and the improved tangent. FIRE moves it to 0.3 eV/Å or for 25 steps, and then, with its top image climbing and looser limits for the others, to 0.04 eV/Å or for 80 steps. A band that passes a resting place is split there. A top image that hasn't settled is then moved on its own, by BFGS. A hop is given up if its ends relax to other places, if over 0.12 eV/Å is left on its top image, or if an atom jumps over 2.2 Å between images. In a larger cell BFGS relaxes each form and saddle to 0.01 eV/Å or for 110 steps, with a saddle kept from moving along its band. Any band still running 120 minutes into the search is stopped, and so is any relaxation at 180 minutes.", "Fixed settings of DFT's correction of a hop: it takes up to 10 quasi-Newton steps, which start from the potential's force constants and move no atom over 0.2 Å. They end once the next is predicted to change the energy by under 0.02 eV, or 0.06 after the last that is allowed, and that change is added. A saddle whose first forces reach 0.15 eV/Å (rms) is also tested by a step off it, if any step is left.", "The values leave out spin–orbit coupling.", "The remaining notes are on the crystal's structure and ground state.", "The gap in r²SCAN+rVV10 is typically 20 to 30% too narrow, by our tests.", "With spin–orbit coupling a gap in r²SCAN+rVV10 is usually too narrow, so it needn't be nearer the real one than the gap without."], "caution": "Some of these results are doubtful; see the notes after them.", "structure": {"cell": {"a": 4.152, "c": 5.847}, "sites": [["Zn", "2g", 0, 0.5, 0.2686], ["Te", "1a", 0, 0, 0], ["Se", "1c", 0.5, 0.5, 0.5]], "relaxed_in": "r²SCAN+rVV10", "starting_structure": "an ordered model of a disordered alloy, made by putting other elements into a structure from the Materials Project or the Crystallography Open Database and relaxing it with the learned potential PET-OMat"}, "values": {"barrier_eV": 0.21, "path_crosses_the_crystal": "in the ab plane", "hops_calculated_in_DFT": [{"between": "form A and form B", "length_Å": 2.57, "direction": "along ⟨201⟩", "saddle_above_the_lowest_form_eV": 0.21}, {"between": "form B and form B", "atoms_move_by_Å": [2.62, 2.6], "saddle_above_the_lowest_form_eV": 0.29}], "energy_above_the_lowest_form_eV": {"form A": 0.0, "form B": 0.16}, "neighbours_of_the_moving_ion": {"at_the_limiting_saddle": "1 Se at 2.39 Å and 2 Te at 2.57 Å", "nearest_other_atom_there": "Zn at 2.69 Å", "nearest_Se_there_had_they_not_moved": "2.34 Å"}, "by_the_learned_potential_alone": {"barrier_without_size_correction_eV": 0.34, "energies_along_the_limiting_hop_without_size_correction_eV": [0.0, 0.13, 0.29, 0.34, 0.28, 0.16, 0.05], "limiting_hop_bows_by_Å": 0.0}}, "ground_state": {"method": "r²SCAN+rVV10", "program": "dft", "energy_above_hull_meV_per_atom": 25, "magnetic_order": "none"}, "notes_on_the_results": {"notes": ["As the potential relaxes it in this supercell, without DFT, the interstitial can rest in several forms. Form A is at (0.50, 0.00, 0.26), with 2 Se at 2.51 Å and 2 Te at 2.64 Å. Form B, which is 0.05 eV higher, is at (0.50, 0.50, 0.00), with 2 Se at 2.91 to 2.94 Å, 4 Te at 2.97 Å and 4 Zn at 2.72 Å. Form C, which is 0.26 eV higher, is at (0.00, 0.00, 0.50), with 4 Se at 2.96 to 3.01 Å, 2 Te at 3.00 Å and 4 Zn at 2.58 Å.", "The barrier isn't corrected for the strain between the defect and its periodic copies, which is often worth 0.1 eV. The potential's correction, from a cell of 320 atoms (21.9 Å), wasn't applied, since its energies, on structures that it relaxed and DFT didn't, shift there against each other by up to 0.24 eV, which is more than strain would explain, so the cell's size may matter more than usual.", "On the potential's interstitial and saddle, r²SCAN+rVV10 found forces of 0.07 eV/Å (rms). Relaxing them in r²SCAN+rVV10 moved atoms by up to 0.05 Å. That took 1 step for the interstitial and 1 step for the saddle.", "Joining hops into one network in all three directions takes 0.66 eV, by a calculation that rests partly on structures which only the potential relaxed.", "In the supercell the potential has 0.34 eV for the saddle that limits its own easiest path, and on the same structures, with no atom moved, a second potential, PET-OMat, has 0.22 eV.", "The search follows a limited number of forms and hops, and can miss a lower path. Of 5 candidate hops, 4 were followed to a saddle.", "The remaining notes are on the crystal's structure and ground state.", "Another structure of this formula, one from Alexandria in space group I-42d, lies 11 meV per atom below the crystal."]}, "run_times": {"this_property": ["The learned potential PET-MAD, relaxations and nudged elastic bands for an interstitial's hops (65 atoms, at least 4 paths, minima and saddles relaxed again with 321 atoms): 2.1 min on 16 vCPUs (AMD EPYC).", "The learned potential PET-MAD, finite-difference Hessian to precondition DFT's steps, 4 runs (65 atoms): 49 to 71 s each on 4 vCPUs (AMD EPYC), summing to 4.0 min.", "r²SCAN+rVV10 single point, 8 runs (65 atoms, 1 k-point, charged cell): 33 to 42 s each on 4 vCPUs (AMD EPYC), summing to 5.0 min.", "Together these used 69 vCPU-minutes."]}}